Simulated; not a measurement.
{"formula": "Sr4AlNbO8", "space_group": "P2_1/c", "property": "point defect", "of": {"defect": "W on Nb's site"}, "method": {"name": "HSE06 supercell at one k-point, with the atoms held where r²SCAN left them after a search in PBEsol, and corrected for its size, with a higher spin's energy counted from its closed shell's by a second code", "program": "VASP 6.6.1, with our DFT code for the band gap and the permittivities, our DFT code for the energy of a higher spin against its closed shell, and pydefect 0.10.1 for the correction", "known_error": "Twenty donors' levels were 0.13 eV from measured ones on average, but the eight deeper than 0.1 eV were 0.3 off and the worst 1.2. None of those checks against measurement had a state whose energy was counted from its closed shell's by a second code, as one is here."}, "notes": ["Charges from +1 to −1 were calculated, in a supercell of 112 atoms whose images lie 9.2 Å apart. There, at one mean-value k-point, away from Γ, VASP relaxed ten defect structures with PBEsol, and then, with r²SCAN, the best at each charge that the defect held. A relaxation stops, often at its first step in the second functional, once it is predicted to gain under 4 meV more in the first or 8 meV in the second, and that gain is counted. One that runs out of steps may have up to 50 meV left. The size correction (after Kumagai and Oba) uses a static permittivity of 16 to 43 by axis.", "Where W has a partly filled d or f shell, its levels are less sure, since its structures and spins come from semilocal functionals, and a hybrid too can misplace such a shell.", "Spin–orbit coupling is left out, though it is strong in the 5d shell of W, so any level or spin that involves that shell is less sure.", "The remaining notes are on the crystal's structure and ground state.", "In a wide-gap oxide of Ti, V, Nb, Ta, Mo or W, the gap in r²SCAN is typically 0 to 15% below the measured edge of absorption, by our tests."], "caution": "Some of these results are doubtful; see the notes after them.", "structure": {"cell": {"a": 7.175, "b": 5.821, "c": 19.715, "beta": 97.55}, "sites": [["Sr", "4e", 0.0019, 0.2499, 0.3651], ["Sr", "4e", 0.2115, 0.2205, 0.5463], ["Sr", "4e", 0.3611, 0.7162, 0.7906], ["Sr", "4e", 0.4738, 0.7516, 0.0966], ["Al", "4e", 0.2321, 0.7163, 0.4428], ["Nb", "4e", 0.1609, 0.2406, 0.7111], ["O", "4e", 0.0026, 0.5108, 0.7442], ["O", "4e", 0.049, 0.7099, 0.8747], ["O", "4e", 0.1604, 0.699, 0.0219], ["O", "4e", 0.2526, 0.0844, 0.9431], ["O", "4e", 0.2885, 0.0333, 0.1617], ["O", "4e", 0.2964, 0.5097, 0.1786], ["O", "4e", 0.3212, 0.2239, 0.2948], ["O", "4e", 0.439, 0.6589, 0.9216]], "relaxed_in": "r²SCAN", "starting_structure": "a calculated one from the Materials Project"}, "values": {"host_band_gap_eV": 4.61, "stable_charges": [1, 0, -1], "transition_levels": [{"charges": "+1/0", "above_valence_band_eV": 3.62, "below_conduction_band_eV": 0.98}, {"charges": "0/-1", "above_valence_band_eV": 4.07, "below_conduction_band_eV": 0.54}]}, "ground_state": {"method": "r²SCAN", "program": "our DFT code", "energy_above_hull_meV_per_atom": 5, "magnetic_order": "none"}, "notes_on_the_results": {"notes": ["VASP then ran HSE06 on three of the defect's structures and on the perfect cell, with the atoms held. Those are the states that were stable in r²SCAN or might become so, with any other spin that lay lowest in PBEsol but that neither of the two could hold, and the hybrid hasn't tested any other charge. The valence-band top is the perfect cell's highest level, moved by r²SCAN's step from its k-point to the true top, and the gap of 4.6 eV is HSE06's by our DFT code.", "As the Fermi level rises through the gap, the defect's charge goes from +1 to 0, then −1. (+1/0) lies 3.62 eV above the valence-band top and 0.98 eV below the conduction-band bottom. (0/−1) lies 4.07 eV above the valence-band top and 0.54 eV below the conduction-band bottom.", "At a charge of +1, it has 6 O at 1.84 to 2.05 Å, where Nb had 6 O at 1.89 to 2.12 Å. At a charge of 0, with one unpaired electron and 63% of the atoms' spin on one W, it has 6 O at 1.84 to 2.04 Å, where Nb had 6 O at 1.89 to 2.12 Å. At a charge of −1, with two unpaired electrons and 50% of the atoms' spin on one W, it has 6 O at 1.92 to 2.10 Å, where Nb had 6 O at 1.89 to 2.12 Å.", "Where a closed shell's last filled and first empty orbitals lay close in energy and were at least partly localised, our DFT code relaxed it in r²SCAN both without spin and as a triplet. For the charge of −1, where they lay 0.04 eV apart, the triplet was then relaxed in VASP too, and there it lies 0.06 eV lower than the closed shell, and so takes its place. So the spin at −1 is unsure in r²SCAN. Our DFT code then ran HSE06 on both spins, each held at its own structure in r²SCAN. The higher spin's energy is VASP's for the closed shell plus our DFT code's difference, and its atoms' spins are our DFT code's, by Hirshfeld's partition. In HSE06 the triplet at −1 is 0.33 eV lower than the closed shell, and takes its place. No state with opposed spins and no net moment was sought.", "Each charge's spin was chosen at a k-point that splits degenerate levels, and in PBEsol unless another came close there or a triplet was run as above, so a higher one may be the true one. Only the nearest neighbours are listed, so longer bonds may be left out.", "In the study in r²SCAN, the last electron at a charge of −1 is bound hardly more deeply, if at all, than one that traps itself in the perfect crystal, which gains 0.65 eV with its self-interaction avoided. So it may belong or pass to the host, and that charge may not be stable. In such a compound of Nb, HSE06's gap may be too wide as well as too narrow, and the levels' depths err with it."]}, "run_times": {"this_property": ["Our DFT code, r²SCAN single point (56 atoms, 12 k-points): 9 s on 16 vCPUs (AMD EPYC).", "Our DFT code, HSE06 single point with band energies (56 atoms, 8 k-points, bands at 1 k-point): 3.5 min on 32 vCPUs (Intel Xeon).", "Our DFT code, r²SCAN single point with band energies (56 atoms, 24 k-points, bands at 4 k-points): 17 s on 16 vCPUs (AMD EPYC).", "Our DFT code, r²SCAN DFPT Γ-point phonons, permittivity and Born charges with their ground state (56 atoms, 12 k-points, further k-points of its own for the field's response): 4.1 min on 16 vCPUs (AMD EPYC).", "pydefect, finite-size charge corrections, 15 runs: 2 to 6 s each on 4 vCPUs, summing to 43 s.", "Our DFT code, r²SCAN relaxation of a supercell's atoms, to compare its spins (112 atoms, 1 k-point, 4 steps): 10 min on 4 vCPUs (Intel Xeon).", "Our DFT code, r²SCAN relaxation of a supercell's atoms, to compare its spins (112 atoms, 1 k-point, spin-polarised, 9 steps): 15 min on 16 vCPUs (Intel Xeon).", "Our DFT code, HSE06 single point of a supercell, to compare its spins, 2 runs (112 atoms, 1 k-point): 11 min (spin-polarised) and 14 min on 4 vCPUs (Intel Xeon).", "Its runs, timed or not, include those on the perfect crystal, and the semilocal search for the defect's structures."]}}